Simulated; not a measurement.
{"formula": "Na4Cd3MoO8", "space_group": "R-3m", "property": "orbital make-up of the electronic states", "method": {"name": "r²SCAN, with Löwdin's projections of the states", "program": "our DFT code", "known_error": "In our tests on 61 crystals, our DFT code and VASP agreed within 0.05 eV on a centre and 1 point on a share nine times in ten, but another choice of orbitals often changes a share by 10 to 60% of itself, and typically moves a centre by 0.1 eV, or by 0.3 for an early metal's d and 0.7 for a metal's p."}, "notes": ["Our DFT code projects the states on free atoms' orbitals, made orthogonal by Löwdin's method, and our own script averages over energy, so counts and shares are approximate.", "A shell's centre is the mean energy of the middle 80% of its filled states, over all its element's atoms, and its marks are the means around their 10% and 90% points. Its count includes its share of the bonds, so a formally empty shell has one too.", "What a shell has below the lowest energy that is counted, as in the 2s bands of N, O and F, is left out, so its count can be short.", "In our tests against measurement (in arXiv:1505.05245 and arXiv:2007.11150), r²SCAN put the d states of Zn and Cd 1.6 to 3.2 eV too high.", "Energies are from the valence-band top, and states are counted down to −12 eV, or −17 for Cd 4d. A shell may have gaps between its marks, so its centre is a mean and needn't be a level. Weight in a distant band can pull a mark far out, and the centre too.", "The shares of the highest filled and the lowest empty state are means over any states that are degenerate with them. Those within 0.3 eV can differ, since a flatter band nearby can outweigh that state.", "The rest of the states lies in shells that aren't named, such as most elements' outer s, or in no orbital, as between the atoms. Most metals' empty p shells aren't projected on, so their neighbours' counts and shares take in part of that weight.", "The remaining notes are on the crystal's structure and ground state.", "The gap in r²SCAN is typically 20 to 30% too narrow, by our tests."], "structure": {"cell": {"a": 6.625, "c": 15.899}, "sites": [["Na", "3a", 0, 0, 0], ["Na", "9e", 0.5, 0, 0], ["Cd", "9d", 0.5, 0, 0.5], ["Mo", "3b", 0, 0, 0.5], ["O", "6c", 0, 0, 0.2354], ["O", "18h", 0.1385, 0.8615, 0.5713]], "relaxed_in": "r²SCAN", "starting_structure": "a calculated one from the Alexandria database"}, "values": {"filled_shells": {"Cd 4d": {"electrons_per_atom": 9.9, "centre_eV": -6.69, "lower_mark_eV": -7.0, "upper_mark_eV": -5.0}, "Mo 4d": {"electrons_per_atom": 3.4, "centre_eV": -4.46, "lower_mark_eV": -5.7, "upper_mark_eV": -2.1}, "O 2p": {"electrons_per_atom": 5.1, "centre_eV": -2.21, "lower_mark_eV": -5.1, "upper_mark_eV": -0.5}}, "shares_within_0.3_eV_of_the_valence_band_top_percent": {"O 2p": 85, "Cd 4d": 10, "Mo 4d": 1, "the rest": 3}, "shares_within_0.3_eV_of_the_conduction_band_bottom_percent": {"Mo 4d": 56, "O 2p": 28, "Cd 4d": 1, "the rest": 15}, "shares_of_the_highest_filled_state_percent": {"O 2p": 87, "Cd 4d": 11, "the rest": 2}, "shares_of_the_lowest_empty_state_percent": {"Mo 4d": 58, "O 2p": 22, "Cd 4d": 1, "the rest": 19}}, "ground_state": {"method": "r²SCAN", "program": "our DFT code", "energy_above_hull_meV_per_atom": 77, "magnetic_order": "none"}, "run_times": {"this_property": ["Our DFT code, r²SCAN single point with density of states (16 atoms, 5×5×5 k-mesh, 11×11×11 k-mesh for the density of states): 16 s on 16 vCPUs (Intel Xeon)."]}}